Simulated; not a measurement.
{"property": "migration barrier of a dopant or an impurity", "host": "ZnO", "host_structure": "wurtzite", "guest": "As", "defect": "interstitial As", "charge": 3, "unpaired_electrons": 0, "choice_of_charge": "A rough first look in r²SCAN tried the charges +5, +3, +1 and −1. This one was taken as the lowest of those over part of the gap. It needn't be the stable one at a given Fermi level.", "definition": "The highest point of the lowest path that was found on which the guest can travel without end in at least one direction, counted from the defect's lowest form (a form is a relaxed local minimum), at a fixed charge and spin. As for diffusion in equilibrium, the path needn't pass through that form, though a guest that starts there has to get out of it first. The guest may take a host atom's site while that atom stays beside it (within 3.3 Å for the lowest form, unless the path has a lower one, and about 4.7 Å on the way, or 0.3 Å more in the larger cell). It leaves out the energy to form the defect, and any trapping at others.", "method": "Plane-wave PAW DFT in our DFT code, on the host's r²SCAN lattice, with the supercell fixed and all atoms free. Forms were relaxed from many starts and joined by climbing-image elastic bands, in r²SCAN at 420 eV, in 96 sites with one mean-value k-point. The search then went on from its low forms and hops in 300 sites with one mean-value k-point. In all it took 186 relaxations and 167 bands in r²SCAN. r²SCAN's barrier is from single points on the deciding structures, at 520 eV with 2×2×2 k-points. HSE06's adds to each of those the change from r²SCAN to HSE06 in the 96-site cell, where both relaxed the forms and the bands. HSE06 had no search of its own. The barrier has no spin polarisation. Single points at 420 eV, with the searches' k-points, then tested the lowest form and the highest saddle against r²SCAN's triplet and, if that lay under 2.5 eV above, against a start with opposite spins. Warnings about magnetism can come from those. A charged cell has a uniform background, and no correction, which would nearly cancel in a barrier. There is no zero-point, thermal, spin–orbit or added dispersion term.", "known_errors": "Against measured barriers of interstitials, r²SCAN missed 13 in covalent semiconductors, mostly silicon, by 0.11 eV on average (at worst 0.75 too low); 5 of H, Li and He in TiO₂, SnO₂ and In₂O₃ by 0.42 eV on average (at worst 1.15 too low); and 10 loosely measured ones, most in nitrides, by 0.43 eV on average (at worst 1.15 too low). HSE06 did about as well. None was of a halogen or in HfO₂, ZrO₂ or Al₂O₃, and a measured barrier can include trapping or be along a harder direction. The search can miss a lower form or path. A second one, with other random starts and twice the effort, moved 3 of 97 barriers by over 0.1 eV. VASP, on the same structures, came within 0.02 eV of 18 r²SCAN barriers of closed-shell defects in hosts with a gap, on average, and 0.11 at worst.", "doubts": ["Some of these results are doubtful; see the notes after them."], "migration_barrier_eV": {"r2SCAN": 0.9, "HSE06": 1.05}, "r2SCAN_barrier_is_for_travel": "within the (0 0 1) plane", "directions": {"about": "These are r²SCAN's as relaxed, and those by extent count from form A. Directions and planes are in the conventional cell, and stand for their equivalents, which together may span more dimensions than one path does. All but the lowest had a lighter search, and so are upper bounds.", "r2SCAN_barriers_by_extent_of_travel_eV": {"within the (0 0 1) plane": 0.9, "in all three dimensions": 1.13}}, "path": {"about": "Structures and energies here are r²SCAN's as relaxed, before the final single points, and energies count from form A. A letter stands for all of a form's copies by symmetry, and a hop may be taken either way. Up to five of the lowest forms are listed, with those on the path. Other atoms than those named may lie well off their sites.", "forms": {"A": {"r2SCAN_energy_eV": 0.0, "is": "As between the sites. Nearest to the guest are 3 O at 1.81 Å."}, "B": {"r2SCAN_energy_eV": 0.07, "is": "As between the sites. Nearest to the guest are 3 O at 1.79 to 1.86 Å."}, "C": {"r2SCAN_energy_eV": 0.17, "is": "As 0.5 Å from a site of Zn, with a displaced Zn atom 2.7 Å from it. Nearest to the guest are 3 O at 1.80 to 1.84 Å."}, "D": {"r2SCAN_energy_eV": 0.32, "is": "As on a site of Zn, with a displaced Zn atom 2.4 Å from it. Nearest to the guest are 3 O at 1.76 to 1.79 Å."}, "E": {"r2SCAN_energy_eV": 0.32, "is": "As 0.8 Å from a site of Zn, with a displaced Zn atom 2.4 Å from it. Nearest to the guest are 3 O at 1.78 to 1.80 Å."}, "F": {"r2SCAN_energy_eV": 0.33, "is": "As between the sites, with a displaced Zn atom 2.7 Å from it. Nearest to the guest are 3 O at 1.80 to 1.81 Å."}, "G": {"r2SCAN_energy_eV": 0.68, "is": "As 0.3 Å from a site of Zn, with a displaced Zn atom 2.8 Å from it. Nearest to the guest are 3 O at 1.83 to 1.84 Å."}}, "hops": [{"hop": 1, "between": ["A", "F"], "largest_moves": "As by 1.2 Å, Zn by 1.1 Å, Zn by 1.0 Å and Zn by 1.0 Å", "r2SCAN_energies_along_it_eV": [0.0, 0.13, 0.13, 0.32, 0.62, 0.35, 0.33]}, {"hop": 2, "between": ["F", "C"], "largest_moves": "Zn by 1.4 Å, O by 1.1 Å, Zn by 1.1 Å and As by 0.9 Å", "r2SCAN_energies_along_it_eV": [0.33, 0.45, 0.57, 0.72, 0.9, 0.4, 0.17], "is_the_highest": true}, {"hop": 3, "between": ["G", "C"], "largest_moves": "O by 0.8 Å and O by 0.8 Å", "r2SCAN_energies_along_it_eV": [0.68, 0.65, 0.54, 0.27, 0.17]}], "a_sequence_of_hops_that_repeats": [1, 2, 3, 3, 2, 1], "at_the_highest_saddle": "Nearest to the guest are 3 O at 1.82 to 1.88 Å."}, "r2SCAN_as_relaxed_by_sites_in_the_supercell_eV": {"96": 0.89, "300": 0.9, "96, for the larger cell's form and saddle": 0.92}, "structures": {"about": "The cells are the host's r²SCAN ones. The atoms are those within 4.5 Å of the guest, in Å from it, as r²SCAN relaxed them. The saddle needn't lie beside the lowest form.", "space_group": "P6_3mc (186)", "conventional_cell_ang": [[3.235, 0.0, 0.0], [-1.618, 2.802, 0.0], [0.0, 0.0, 5.211]], "supercell_ang": [[0.0, 0.0, -15.634], [8.088, -14.008, 0.0], [-8.088, -14.008, 0.0]], "lowest_form": ["As 0.00 0.00 0.00", "O -1.36 -0.78 0.91", "O 1.36 -0.78 0.91", "O 0.00 1.58 0.89", "Zn 0.00 -2.18 1.69", "Zn -1.89 1.11 1.68", "Zn 1.90 1.10 1.68", "Zn -1.65 -0.95 -2.03", "Zn 1.66 -0.95 -2.02", "Zn 0.00 1.93 -2.01", "O 0.01 -1.93 -2.11", "O -1.68 0.98 -2.10", "O 1.68 0.98 -2.10", "O 0.00 -3.75 0.65", "O -3.25 1.89 0.65", "O 3.26 1.89 0.65", "Zn -3.26 -1.88 1.30", "Zn 0.00 -3.76 -1.33", "Zn 3.27 -1.88 1.30", "Zn -3.26 1.89 -1.33", "Zn 3.27 1.89 -1.33", "Zn 0.00 3.79 1.30", "O 0.00 -1.89 3.54", "O -1.64 0.96 3.54", "O 1.65 0.96 3.53", "O -3.29 -1.89 -2.00", "O 3.30 -1.89 -2.00", "O 0.00 3.81 -2.00", "Zn -1.64 -0.94 4.06", "Zn 1.65 -0.94 4.07", "Zn 0.00 1.91 4.07"], "highest_saddle": ["As 0.00 0.00 0.00", "O 0.85 1.36 -0.87", "O -0.57 0.49 1.70", "O -1.00 -1.08 -1.17", "O -2.06 1.29 -0.50", "Zn 1.33 -2.43 -0.11", "Zn 2.79 0.46 -0.24", "Zn -0.57 -1.48 2.46", "Zn -2.28 0.21 -2.02", "Zn 1.12 1.49 2.43", "O 1.06 -2.35 1.80", "O 2.72 -1.38 -0.92", "O 2.65 0.50 1.71", "Zn -2.33 -2.36 -0.25", "Zn 0.97 1.42 -2.94", "Zn 0.99 3.35 -0.25", "Zn -0.55 -1.50 -3.16", "Zn -2.23 1.47 2.35", "O -2.18 -2.29 1.69", "O -0.68 0.48 -3.55", "O 1.03 3.28 1.71", "Zn 2.70 -1.37 2.39", "Zn -2.17 3.23 -0.26", "Zn -3.91 0.53 -0.04", "O -3.84 -1.29 -0.97", "Zn 2.70 -1.38 -2.91", "O -3.84 0.48 1.87", "O -2.19 3.31 1.73", "O -0.60 4.22 -0.92", "O 1.04 -4.15 -0.90", "O 2.61 0.50 -3.47", "O 1.09 -2.33 -3.54"]}, "notes_on_the_results": {"doubts": ["In r²SCAN a form with the displaced host atom further from the guest, or the host further rearranged, lies up to 0.4 eV below the lowest compact form. It isn't the zero here, so the barrier may be too low by that much, or the defect may break up before it travels."]}, "warnings_in_any_run_including_those_set_aside": {"cutoff_below_recommended": "The cutoff of 420 eV is below the recommended 500 eV.", "neb_end_point": "The last end point is at least 0.231 eV higher than another geometry on the same side of the energy maximum, so the barrier from this end point is underestimated.", "barrier_in_doubt": "The path is highest at an end point, so it has no barrier, to the accuracy of force_tolerance.", "lost_moment": "An atom or the cell lost its initial magnetic moment."}, "run_times": ["a first look at one charge, with several r²SCAN relaxations side by side, in our DFT code (97 atoms): 224 s on 16 vCPUs (AMD EPYC).", "a stretch of the search, which is many r²SCAN relaxations and elastic bands, in our DFT code, 10 runs (97 to 301 atoms): 817 to 7,953 s each on 16 vCPUs (AMD EPYC).", "r²SCAN single point, in our DFT code, 2 runs (97 atoms): 19 to 25 s each on 16 vCPUs (AMD EPYC).", "r²SCAN single point, at the higher cutoff and on the finer mesh, in our DFT code, 6 runs (301 atoms): 324 to 480 s each on 16 vCPUs (AMD EPYC).", "relaxations in r²SCAN and then in HSE06, in our DFT code, 3 runs (97 atoms): 88 to 140 s each on 16 vCPUs (AMD EPYC).", "elastic bands in r²SCAN and then in HSE06, with their ends' relaxations, in our DFT code, 3 runs (97 atoms): 469 to 775 s each on 16 vCPUs (AMD EPYC).", "HSE06 single point, in our DFT code (97 atoms): 86 s on 16 vCPUs (AMD EPYC).", "r²SCAN single points that test a closed shell against spin-polarised states, in our DFT code (301 atoms): 846 s on 16 vCPUs (AMD EPYC).", "r²SCAN and HSE06 single points that test a closed shell against spin-polarised states, in our DFT code, 2 runs (97 atoms): 403 to 445 s each on 16 vCPUs (AMD EPYC)."]}